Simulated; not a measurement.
{"formula": "NaAlH2", "space_group": "Pm", "property": "band gap", "method": {"name": "HSE06, without phonons or spin–orbit coupling, but for the values that name the coupling", "program": "dft", "known_error": "In our tests on 150 semiconductors to which it gave 1 to 4 eV, HSE06 missed the measured gap by 0.3 eV on average, and was up to about 1 eV too narrow in ionic ones."}, "notes": ["HSE06's band edges were sought on its k-mesh, at points where the ground state's bands lie at or near their edges, and where its own levels pointed to a narrower gap. So a place that symmetry doesn't fix is usually taken from those bands, and is only rough.", "Coordinates of k are in the reciprocal axes of the conventional cell."], "values": {"band_gap_eV": 1.25, "gap_type": "indirect", "valence_top_at": "near k = (0.56, 0, −0.31)", "conduction_bottom_at": "zone-boundary point k = (0.5, 0.5, −0.5)", "least_direct_gap_eV": 1.85, "least_direct_gap_at": "zone-boundary point k = (0, 0, 0.5)", "band_gap_with_spin_orbit_eV": 1.25}, "structure": {"cell": {"a": 4.89, "b": 4.488, "c": 6.154, "beta": 113.06}, "sites": [["Na", "1a", 0, 0, 0], ["Na", "1b", 0.3396, 0.5, 0.6081], ["Al", "1a", 0.6908, 0, 0.3942], ["Al", "1b", 0.5491, 0.5, 0.1609], ["H", "1a", 0.0607, 0, 0.4855], ["H", "1a", 0.6386, 0, 0.6437], ["H", "1b", 0.2181, 0.5, 0.9372], ["H", "1b", 0.7557, 0.5, 0.0026]], "relaxed_in": "r²SCAN", "starting_structure": "a calculated one from the Alexandria database"}, "ground_state": {"method": "r²SCAN", "program": "dft", "energy_above_hull_meV_per_atom": 69, "band_gap_eV": 0.96, "magnetic_order": "none"}, "notes_on_the_results": {"notes": ["Spin–orbit coupling doesn't change the gap in r²SCAN on this structure, and so is taken not to change HSE06's."]}, "run_times": {"this_property": ["HSE06 single point with band energies (8 atoms, 126 k-points, bands at 7 k-points): 8 s on 16 vCPUs (AMD EPYC).", "r²SCAN+SOC single point with band energies (8 atoms, 120 k-points, with a search for the band edges over many further k-points): 23 s on 16 vCPUs (Intel Xeon).", "Together these used 8.3 vCPU-minutes.", "Of these, the runs added for a study of the band edges with spin–orbit coupling (methods run: r²SCAN+SOC) used 6.1 vCPU-minutes.", "A calculation may also rest on runs that weren't added for it."]}}